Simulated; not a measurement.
{"formula": "Cu3P4S3Br3", "space_group": "Pnma", "property": "point defect", "of": {"defect": "Cl on Br's site", "site": ["Br", "8d", 0.1959, 0.0488, 0.836]}, "method": {"name": "r²SCAN supercell at one k-point, searched from several starting structures in PBEsol, corrected for its size, and set against HSE06's band edges", "program": "VASP 6.6.1, with our DFT code for the band edges and the permittivity, and pydefect 0.10.1 for the correction"}, "notes": ["An electron that might trap itself beside it wasn't sought. Only the nearest neighbours are listed, so longer bonds may be left out. HSE06 often makes so wide a gap too narrow, by a few tenths of an eV or, in the widest, by over 2 eV, so levels may lie further from one edge or both than is given, and one just inside the true gap may be missed. The edges' error also passes into the formation energies of charged states, and of those with a shallow or localised carrier.", "The remaining notes are on the crystal's structure and ground state.", "r²SCAN binds monovalent Cu in halides too weakly against divalent Cu and the metal, by 0.3 to 0.5 eV for each Cu atom in our tests against measurement. So it makes the real CuCl, CuBr and CuI unstable, and halides with less Cu too stable.", "r²SCAN puts Cu's and Ag's filled d levels too high, so such a compound's gap is typically 0.6 to 1.1 eV too narrow, and can close."], "caution": "Some of these results are doubtful; see the notes after them.", "structure": {"cell": {"a": 18.899, "b": 9.852, "c": 6.611}, "sites": [["Cu", "4c", 0.1335, 0.25, -0.0224], ["Cu", "8d", 0.1843, 0.0172, 0.4688], ["P", "4c", 0.0232, 0.25, 0.8982], ["P", "4c", 0.3508, 0.25, 0.5622], ["P", "8d", 0.1147, 0.6345, 0.3373], ["S", "4c", 0.4415, 0.25, 0.3818], ["S", "8d", 0.0086, 0.5856, 0.2837], ["Br", "4c", 0.1566, 0.25, 0.3414], ["Br", "8d", 0.1959, 0.0488, 0.836]], "relaxed_in": "r²SCAN", "starting_structure": "a calculated one from the Materials Project"}, "values": {"host_band_gap_eV": 2.71, "stable_charges": [0], "transition_levels": [], "formation_energy_with_fermi_level_at_valence_band_top_eV": {"0": 0.26}, "formation_energy_with_fermi_level_in_mid_gap_eV": 0.26, "growth_for_these_energies": {"chemical_potentials_from_elements_at_0_K_eV": {"Cl": -1.2, "Br": -0.54}, "in_equilibrium_with": ["the phases into which the crystal would decompose, in its place", "Cl₂ gas at 1000 K and 1 bar", "solid Cu₃Br₄ from OQMD", "solid Cu₂P₇ from the Materials Project", "solid Cu₃PS₄ from the Materials Project", "solid Cu₇P₁₂S₉Br₇ from OQMD"]}}, "ground_state": {"method": "r²SCAN", "program": "our DFT code", "energy_above_hull_meV_per_atom": 14, "magnetic_order": "none"}, "notes_on_the_results": {"notes": ["Charges from +2 to −2 were calculated, in a supercell of 104 atoms whose images lie 11.9 Å apart. There, at one mean-value k-point, away from Γ, VASP relaxed 16 defect structures with PBEsol, and then, with r²SCAN, the best at each charge that the defect held. A relaxation stops, often at its first step in the second functional, once it is predicted to gain under 4 meV more in the first or 8 meV in the second, and that gain is counted. One that runs out of steps may have up to 50 meV left. The size correction (after Kumagai and Oba) uses a static permittivity of 5.8 to 7.4 by axis. Of two sites it is on the one that is lowest at a charge of 0, by 0.01 eV in PBEsol. Its other charges were started only there, and on another site its levels may differ.", "Aligned by the mean electrostatic potential, HSE06's valence-band top lies 0.71 eV below r²SCAN's, and its conduction-band bottom 0.27 eV above r²SCAN's, whose gap is 1.73 eV with the supercell's settings. Unless it is said below, a deep level stays put while those edges move, so its depth changes by that edge's shift.", "The defect is neutral at every Fermi level, with no level in the gap.", "At a charge of 0, it has 3 Cu at 2.33 to 2.42 Å, where Br had 3 Cu at 2.46 to 2.51 Å.", "By these energies the crystal can't form from Br₂ at 1000 K and 1 bar (−1.08 eV for Br), so, of the growths that its competing phases allow, the one that needs the least of that gas is taken, whether or not it is the best. These energies put the crystal 14 meV per atom above its competing phases of other formulas, which is within the functional's error, so it is taken as level with them, which narrows the chemical potentials' range or fixes them."], "on_the_method": {"known_error": "This sort of defect wasn't checked systematically, but donors' levels deeper than 0.1 eV were 0.4 eV from measured ones on average, and anion vacancies' 0.6 eV; formation energies were 0.5 eV off for Schottky and Frenkel pairs, nearly all in halides, and a like calculation of neutral oxygen vacancies was 0.8 eV off."}}, "run_times": {"this_property": ["Our DFT code, r²SCAN single point (52 atoms, 8 k-points): 27 s on 4 vCPUs (AMD EPYC).", "Our DFT code, HSE06 single point with band energies (52 atoms, 4 k-points, bands at 1 k-point): 3.5 min on 32 vCPUs (AMD EPYC).", "Our DFT code, r²SCAN single point with band energies (52 atoms, 30 k-points, bands at 4 k-points): 26 s on 16 vCPUs (AMD EPYC).", "Our DFT code, r²SCAN DFPT Γ-point phonons, permittivity and Born charges with their ground state (52 atoms, 12 k-points, further k-points of its own for the field's response): 5.8 min on 16 vCPUs (AMD EPYC).", "pydefect, finite-size charge corrections, 12 runs: 2 to 3 s each on 4 vCPUs, summing to 28 s.", "Its runs, timed or not, include those on the perfect crystal, and any on an element, but not those behind its hull of competing phases."]}}